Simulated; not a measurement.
{"formula": "La6Fe", "space_group": "Pnma", "property": "electric field gradients and quadrupole couplings", "method": {"name": "r²SCAN", "program": "dft", "known_error": "In our tests on 74 crystals, none a known magnet or with a U, 83 quadrupole couplings lay typically 10% from the measured ones, but small ones can be far off, and in four salts with nearly degenerate d orbitals Fe's Mössbauer splittings were mostly 1.6 to 3 times too large."}, "notes": ["The gradients are for atoms at rest. Vzz is the tensor's principal value of largest size. A coupling is the size of eQVzz/h, for the isotope's tabulated quadrupole moment Q (Stone, IAEA, INDC(NDS)-0833, 2021). A site's number counts its element's sites in the structure's order.", "The gradients are those of the magnetic state, whose order, uneven filling of the orbitals or slight distortion can give a site a gradient or an asymmetry that the structure's symmetry forbids. Where it makes a site's atoms differ, the largest is given. An NQR line leaves out the hyperfine field of that order, which would split it.", "The remaining notes are on the crystal's structure and ground state.", "r²SCAN puts the magnetic metals Cr, Fe and Co too low in energy beside many of their compounds, so one that has been made can seem unstable, most of all where that element is among its competing phases.", "r²SCAN can give a metal moments that are too large, or that the real one lacks, and can choose the wrong order."], "caution": "Some of these results are doubtful; see the notes after them.", "values": {"sites": {"La1": {"Vzz_1e21_V_per_m2": -1.53, "asymmetry": 0.84, "Vzz_axis": "at 53° to its shortest bond (to Fe)", "isotope": "139La", "quadrupole_coupling_size_MHz": 7.61, "highest_NQR_line_MHz": 1.51}, "La2": {"Vzz_1e21_V_per_m2": -4.43, "asymmetry": 0.3, "Vzz_axis": "towards a neighbouring Fe", "isotope": "139La", "quadrupole_coupling_size_MHz": 22.0, "highest_NQR_line_MHz": 4.68}, "La3": {"Vzz_1e21_V_per_m2": 1.4, "asymmetry": 0.47, "Vzz_axis": "towards a neighbouring Fe", "isotope": "139La", "quadrupole_coupling_size_MHz": 6.97, "highest_NQR_line_MHz": 1.46}, "La4": {"Vzz_1e21_V_per_m2": 2.05, "asymmetry": 0.27, "Vzz_axis": "at 78° to its shortest bond (to Fe)", "isotope": "139La", "quadrupole_coupling_size_MHz": 10.2, "highest_NQR_line_MHz": 2.17}, "Fe": {"Vzz_1e21_V_per_m2": 1.51, "asymmetry": 0.88}}}, "structure": {"cell": {"a": 12.593, "b": 11.598, "c": 6.749}, "sites": [["La", "4c", 0.0075, 0.25, 0.239], ["La", "4c", 0.241, 0.25, 0.5943], ["La", "8d", -0.0019, 0.5757, 0.2466], ["La", "8d", 0.2482, 0.5864, 0.5767], ["Fe", "4c", 0.3923, 0.25, 0.9174]], "relaxed_in": "r²SCAN", "starting_structure": "a calculated one from the Alexandria database"}, "ground_state": {"method": "r²SCAN", "program": "dft", "energy_above_hull_meV_per_atom": 102, "magnetic_order": "ferromagnetic"}, "notes_on_the_results": {"notes": ["At La3, a coarser mesh of k-points changes the gradient by 6%.", "At Fe, a coarser mesh of k-points may change the gradient by up to a quarter, or by 0.04 × 10²¹ V/m² where it is small.", "Where the asymmetry is near 1, Vzz's sign and axis say little."]}, "run_times": {"this_property": ["r²SCAN single point with electric field gradients, 2 runs (28 atoms, spin-polarised): 6.4 min (54 k-points) and 7.4 min (108 k-points) on 16 vCPUs (Intel Xeon)."]}}